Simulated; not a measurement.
{"series": "The residual resistivity of Sc2Al (space group P6_3/mmc) with defects, about 6 for each 100 of all the crystal's sites", "what_changes": "the defect", "about": "These values are gathered from the members' own records, and the series may have further members that aren't given here. A pair of members is compared in the methods that have both. The methods disagree on it if two put it in opposite orders, each by more than any stated margin, and it's otherwise too close to tell if one is within that margin. Signs are counted likewise. A percentage is null where the mean size is within the margin. Agreement between methods doesn't show that they're right.", "quantities": [{"quantity": "the residual resistivity, in µΩ·cm", "methods_and_checks": ["The Kubo–Greenwood formula on plane-wave DFT in VASP, with our own extrapolation from an added scattering rate η to none, in three random supercells of about 200 sites, with their atoms at rest after relaxations by a learned potential and then PBEsol. The cells' scatter leaves a value unsure by several per cent or more, in all the methods alike, so close members' order is unsure. We didn't calculate whether a crystal would hold so much disorder. We compared about 680 of our results with about 3 defects for each 100 sites, in PBEsol, with the dilute limit by another method and program, which they needn't match exactly. In hosts with ample carriers, about 530 defects with no spin gave a median of 0.99 times that limit, with four fifths between 0.78 and 1.22 times, and all between 0.3 and 2.5. Another 70 weak scatterers, whose limit is under 5 µΩ·cm, gave 0.8 to 2.3 times, and 34 that were run with spin 0.2 to 1.9. In semimetals and other hosts with few carriers, 46 gave 0.1 to 3.3 times. That leaves out the cases that we call unresolved and ten whose guests lay in another place, and no larger amount was compared. The functionals share these errors, so their spread is no bound on them. This method narrowly passed its lab check on crystals. r²SCAN (or PBEsol, for three with moments) was off by a factor of 1.32 on average, where our limit for passing is 1.35, against the measured residual resistivities of 21 crystals with 2 to 26% of vacancies or solutes. It gave 0.6 to 1.3 times the measured value, but 3.5 times for one nitride whose perfect crystal is unstable. It put in the right order all ten pairs that differ only in amount, and whose measured values differ by over 20%. None had interstitials or exchanged atoms, and none was of NiAl, TiN, Ru, Mo, Rh or Ir."], "members": [{"member": "Al on sites of Sc", "note": "The perfect crystal should give zero, but gives 14 µΩ·cm in PBEsol and 15 µΩ·cm in LDA, as the fit can take low transitions between a crystal's own bands for scattering. This value may be too high by about as much. These cells have no spin, though r²SCAN gives their host or guest moments in some of our other runs. So r²SCAN's value may not be for its own lowest state.", "r²SCAN": 130.0, "PBEsol": 131.0, "LDA": 135.0}, {"member": "Sc on sites of Al", "note": "The perfect crystal should give zero, but gives 15 µΩ·cm in LDA, as the fit can take low transitions between a crystal's own bands for scattering. This value may be too high by about as much. These cells have no spin, though r²SCAN gives their host or guest moments in some of our other runs. So r²SCAN's value may not be for its own lowest state.", "r²SCAN": 168.0, "PBEsol": 166.0, "LDA": 166.0}, {"member": "vacancies on sites of Al", "note": "These cells have no spin, though r²SCAN gives their host or guest moments in some of our other runs. So r²SCAN's value may not be for its own lowest state. In the relaxation up to 14 of a cell's atoms on sites moved by over 0.6 Å, so many of its defects may have changed their form, and the name says only how they began.", "r²SCAN": 172.0, "PBEsol": 174.0, "LDA": 176.0}, {"member": "vacancies on sites of Sc", "note": "The perfect crystal should give zero, but gives 15 µΩ·cm in LDA, as the fit can take low transitions between a crystal's own bands for scattering. This value may be too high by about as much. These cells have no spin, though r²SCAN gives their host or guest moments in some of our other runs. So r²SCAN's value may not be for its own lowest state. In the relaxation up to 13 of a cell's atoms on sites moved by over 0.6 Å, so many of its defects may have changed their form, and the name says only how they began.", "r²SCAN": 164.0, "PBEsol": 163.0, "LDA": 165.0}], "agreement": {"margin": 2.0, "all methods": {"on_each_member's_sign": {"agree": 4, "disagree": 0}, "on_each_pair's_order": {"agree": 5, "disagree": 0, "too_close_to_tell": 1}}, "PBEsol against r²SCAN": {"on_each_member's_sign": {"agree": 4, "disagree": 0}, "on_each_pair's_order": {"agree": 6, "disagree": 0}, "mean_difference": 0.0, "mean_absolute_difference_as_percent_of_the_mean_size": 0.9, "mean_absolute_difference_in_changes_between_members_as_percent_of_their_mean_size": 10.8}, "LDA against r²SCAN": {"on_each_member's_sign": {"agree": 4, "disagree": 0}, "on_each_pair's_order": {"agree": 5, "disagree": 0, "too_close_to_tell": 1}, "mean_difference": 2.0, "mean_absolute_difference_as_percent_of_the_mean_size": 1.9, "mean_absolute_difference_in_changes_between_members_as_percent_of_their_mean_size": 18.5}}}]}